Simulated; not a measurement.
{"film": "amorphous In–Ga–Zn oxide (In:Ga:Zn = 3:1:1)", "defect": "an oxygen vacancy", "series": "Oxygen vacancies in amorphous In–Ga–Zn oxide (In:Ga:Zn = 3:1:1), from site to site", "method": "Plane-wave PAW DFT in our DFT code, at the one k-point (¼, ¼, ¼) and at the film's own fixed lattice. r²SCAN found the structures, with the middle of a smooth cutoff at 330 eV in the searches and then at 540 eV. HSE06, DD-PBE0 and HISS are single points at those structures, at 510 eV. DD-PBE0 has 1/ε∞ = 0.26 of exact exchange, by the film's calculated ε∞, and HISS is a double range-separated hybrid. An even number of electrons was relaxed without spin, and then tested for a lower magnetic state in r²SCAN, but in the hybrids only at saddles with a narrow gap. \"HSE06, relaxed\" is no single point, but has each structure converged again in HSE06. At each charge DFT relaxed starting structures about the site, and for a full shell that stayed there a learned potential proposed more. The lowest form at the site was taken, which needn't be the lowest in the cell. Where hops were searched, it then settled, step by step, into any lower minimum that it reaches with its electrons kept, either over less than 0.2 eV or, if that minimum is no hop away, by a way no higher than its lowest hop. Values are for the settled form unless they say otherwise. A vacancy lies at that O site of the perfect film which is left over when all O are matched to those by the least movement, so it can move while trapped electrons stay on some of the same metals. An ionised one often settles at another site, and its main level then includes that move. Annealing, which wasn't done, would let an ionised one find lower sites and the glass close up further about it, and so raise its levels. A formation energy has the Fermi level at the conduction edge, counts O from ½O₂ and H from ½H₂ at rest, and has Kumagai and Oba's correction for a charge's images. A level (q/q′) is the Fermi level at which those charges tie. Levels are counted from the same method's conduction edge in the perfect cell, with its atoms at rest, so a negative one is in the gap and a positive one in the band. That edge is at Γ, from a 2×2×2 mesh. Electrons that spread over more than a quarter of the atoms are the band's, and give no value. Atoms' shares and charges, lengths and harmonic wavenumbers are r²SCAN's. A free energy adds the ideal gas and three modes for each atom that comes or goes, and no other change in the film's vibrations or edges. To see whether the glass itself had relaxed, each full shell's form was undone, with any missing O put back in the best of up to 25 holes. A form one hop away wasn't, and may include such a gain. It's the end of one of the lowest few hops, and others may end lower. In, Ga and Zn count as bonded to O within 2.65, 2.35 and 2.5 Å, and to H within 2.45, 2.2 and 2.25. A bond to O is broken or made if it passes that by 0.15 Å on both sides. Coordinates are in Å from the O, the vacant site, the H or the middle of two H.", "film's_making": "The film is modelled by 8 cubic, periodic and stoichiometric cells of 168 atoms, with no surface and no hydrogen of their own. A learned potential cooled each from a melt, at 10 K/ps from 1,900 to 700 K, at no pressure. r²SCAN relaxed the cells to zero pressure, though a cube keeps a shear stress of about 1 GPa, and aged them: it put a vacancy (neutral, and +2) or a proton at each O, or a hydride beside each metal atom, relaxed, undid that and relaxed again, and kept any form that was over 0.04 eV lower with no O–O or metal–metal bond. A wider search can still find lower ones. A sputtered or ALD film isn't made so, and its structure may differ.", "known_errors": "At 34 sites r²SCAN's search was repeated with twice the effort and another seed. Of their 60 forms, 49 kept their energy within 0.05 eV. Seven came out lower, by up to 0.4 eV (about 30% of r²SCAN's gap), and four higher, by up to 0.75. Forms in five compositions were relaxed again in cells eight times as large, in r²SCAN at the lower cutoff and with no new search. Some bare vacancies then gave their electrons to the band, and fell by 0.4 to 1.5 eV (30% of r²SCAN's gap or more), so the small cell can hold forms that a film wouldn't. They were all three neutral ones whose filled level lay within 0.3 eV of the conduction edge, three of 13 from there to 0.7, and seven of nine at +1 within 0.6, but none of 13 deeper forms. With electrons kept at the defect, 39 levels moved by 0.05 eV (root mean square; 4% of that gap), and 81 formation energies by 0.06, but 20 others, in which more than five atoms move over 0.5 Å, by 0.18 (15%). At the same structures, 16 r²SCAN levels differed in VASP by 0.04 eV, and 40 formation energies by 0.07 (root mean squares; 3 and 5% of the gap). From each method's conduction edge, 29 levels lay on average 0.57 eV higher in r²SCAN than in the RPA with G₀W₀'s edge, and 0.40 higher in HSE06 (19 and 14% of G₀W₀'s gap). DD-PBE0's and HISS's differed from the RPA's by 2 and 5% of it (root mean squares), though their gaps are 17% wider. Where the ionised vacancy barely stays at its site, how far it settles depends on the search. ", "lab_check": "We found no measured thermodynamic level or formation energy of this defect in an amorphous film, so those and their trends with composition are unchecked. In crystalline ZnO, each method makes the vacancy deep, with no stable +1 charge, as is observed. Its filled level's depth there was 32% (1.0 eV) less than its absorption peak's energy in HSE06, which misses our bar of 0.8 eV, and 9 to 11% less in DD-PBE0 and HISS. With no bar set, 53 neutral vacancies' filled levels in amorphous InGaZnO₄ were compared with the mean optical depths of states in two sorts of transistor, which were put down to vacancies only by comparison with DFT. On average HSE06's were 17 and 31% too shallow, DD-PBE0's 36 and 13% too deep, and HISS's within 15%. HSE06's gap of amorphous InGaZnO₄ is 21% under measured ones, and DD-PBE0's and HISS's are 8 to 9% over.", "cell": {"atoms": "In42 Ga14 Zn14 O98", "side_Å": 12.91, "film's_density_g/cm³": 6.27}, "site": "cell 7, site 113 (In2Ga), an O that was chosen at random, apart from its cell's others", "that_O_in_the_perfect_film": {"its_metals_(and_how_many_O_each_has)": "Ga at 1.83 Å (4 O), In at 2.07 Å (5 O), In at 2.20 Å (6 O)", "Bader_charge_e": -1.27, "electron's_potential_energy_over_the_mean_at_O_eV": 0.08, "atoms_within_3.5_Å_xyz": "O 0.00 0.00 0.00; Ga 0.99 -0.23 -1.52; In -1.06 1.73 -0.41; In 0.40 -0.73 2.04; O -0.39 1.31 2.34; O 0.47 1.57 -2.19; O 1.25 -2.57 -0.46; O 2.77 -0.08 -1.12; O -1.85 -2.16 -1.03; O 2.30 0.50 2.01; O -0.82 -2.47 1.75; O 0.49 -1.48 -2.85; O 0.19 3.34 0.27; In 1.35 2.41 1.93; O -2.92 1.70 0.40"}, "cell's_gap_eV": {"r²SCAN": 1.14, "HSE06": 2.19, "DD-PBE0": 2.97, "HISS": 3.07, "HSE06, relaxed": 2.24}, "calculated_static_permittivity_in_the_correction": 13.9, "charges": [{"charge": "+2", "starting_structures": "28, of which 2 went to another place or bonding", "film's_change": {"furthest_move": "O by 1.01 Å", "move_over_0.5_Å": "7 O and 1 Zn", "bonds_broken": "3 In–O, 1 Ga–O and 3 Zn–O", "bonds_made": "3 In–O, 2 Ga–O and 2 Zn–O"}, "atoms_within_3.5_Å_xyz": "O 0.40 1.21 -1.27; Ga 1.13 -0.48 -1.31; In -1.07 1.71 0.07; O 1.00 -1.78 0.07; O -0.41 1.02 2.03; In 0.57 -0.99 2.21; O -1.84 -1.94 -0.93; O 2.33 0.39 2.03; O 2.90 -0.08 -1.14; O -1.00 -2.37 1.79; O 0.58 -1.60 -2.75; In 1.39 2.30 2.01; O 0.20 3.38 0.46; O -3.03 1.61 0.31", "formation_energy_eV": {"r²SCAN": 2.92, "HSE06": 2.93, "DD-PBE0": 3.62, "HISS": 3.81, "HSE06, relaxed": 2.96}, "of_which_the_images'_correction_in_r²SCAN_eV": 0.42, "a_lower_form_one_hop_away": {"hop": "the vacancy moves", "barrier_in_r²SCAN_eV": 0.22, "formation_energy_eV": {"r²SCAN": 2.73, "HSE06": 2.86, "DD-PBE0": 3.57, "HISS": 3.93, "HSE06, relaxed": 2.8}}}, {"charge": "+1", "starting_structures": "6, of which 5 gave electrons to the conduction band", "trapped_electrons": {"of_the_highest_filled_level": "In with 4 O has 18% (and gains 0.31 e), Ga with 4 O has 18% (and gains 0.30 e)", "closest_of_those_metals": "In–Ga at 3.02 Å, against 3.04 in the perfect film"}, "film's_change": {"furthest_move": "O by 0.80 Å", "move_over_0.5_Å": "3 O, 1 In and 1 Zn", "bonds_broken": "3 In–O, 2 Ga–O and 2 Zn–O", "bonds_made": "3 In–O, 1 Ga–O and 1 Zn–O"}, "trapped_electrons'_Kohn–Sham_level_eV": {"r²SCAN": -0.63, "HSE06": -1.14, "DD-PBE0": -1.86, "HISS": -1.68, "HSE06, relaxed": -1.15}, "formation_energy_eV": {"r²SCAN": 3.71, "HSE06": 3.71, "DD-PBE0": 4.07, "HISS": 4.37, "HSE06, relaxed": 3.73}, "of_which_the_images'_correction_in_r²SCAN_eV": 0.14}, {"charge": "0", "starting_structures": "28, of which 6 gave electrons to the conduction band", "trapped_electrons": {"of_the_highest_filled_level": "In with 3 O has 21% (and gains 0.73 e), Ga with 3 O has 14% (and gains 0.42 e)", "closest_of_those_metals": "In–Ga at 2.66 Å, against 3.04 in the perfect film"}, "film's_change": {"furthest_move": "O by 0.81 Å", "move_over_0.5_Å": "3 O and 2 In", "bonds_broken": "5 In–O, 2 Ga–O and 2 Zn–O", "bonds_made": "3 In–O and 1 Zn–O"}, "atoms_within_3.5_Å_xyz": "In -0.92 1.12 0.02; Ga 0.85 -0.02 -1.60; O -0.36 1.01 2.20; O 1.21 -2.51 -0.47; O 2.63 -0.05 -1.07; In 0.56 -1.09 2.67; O -1.94 -2.02 -0.93; O -0.87 -2.28 1.70; O 0.66 1.66 -2.47; O 0.21 3.10 0.35; O 2.27 0.34 2.13; O 0.44 -1.40 -2.88; O -2.81 1.68 0.49; In 1.41 2.27 2.02; Zn -2.64 -1.67 1.52", "trapped_electrons'_Kohn–Sham_level_eV": {"r²SCAN": -0.98, "HSE06": -1.64, "DD-PBE0": -2.38, "HISS": -2.25, "HSE06, relaxed": -1.71}, "formation_energy_eV": {"r²SCAN": 3.18, "HSE06": 2.79, "DD-PBE0": 2.79, "HISS": 2.85, "HSE06, relaxed": 2.79}}], "level_(+2/0)_from_the_conduction_edge_eV": {"r²SCAN": 0.13, "HSE06": -0.07, "DD-PBE0": -0.41, "HISS": -0.48, "HSE06, relaxed": -0.09}, "that_level_with_the_lower_forms_one_hop_away_eV": {"r²SCAN": 0.22, "HSE06": -0.04, "DD-PBE0": -0.39, "HISS": -0.54, "HSE06, relaxed": -0.01}, "stable_charge_at_the_conduction_edge,_before_any_hop": {"r²SCAN": "+2", "HSE06": "0", "DD-PBE0": "0", "HISS": "0", "HSE06, relaxed": "0"}, "those_methods_agree_on_it": false, "levels_with_every_charge_at_the_chosen_site_eV": {"(+2/+1)": {"r²SCAN": 0.8, "HSE06": 0.78, "DD-PBE0": 0.45, "HISS": 0.56, "HSE06, relaxed": 0.77}, "(+1/0)": {"r²SCAN": -0.53, "HSE06": -0.92, "DD-PBE0": -1.28, "HISS": -1.52, "HSE06, relaxed": -0.95}}, "correlation_energy_U_there,_the_second_electron's_level_less_the_first's_eV": {"r²SCAN": -1.33, "HSE06": -1.7, "DD-PBE0": -1.74, "HISS": -2.08, "HSE06, relaxed": -1.72}, "notes": ["At charge +2, the film doesn't go back once the defect is undone, but in r²SCAN stays 0.08 eV over where it began.", "At charge 0, the film doesn't go back once the defect is undone, but in r²SCAN stays 0.06 eV over where it began."], "note_on_the_runs": "A run of rough relaxations has up to four, with the time of all and the steps of the longest.", "run_times": ["rough r²SCAN relaxations of a search, in our DFT code, 34 runs (167 to 168 atoms): 50 to 701 s each on 8 vCPUs (AMD EPYC, Intel Xeon).", "relaxations with a learned potential, and not DFT, 2 runs (167 atoms): 9 s each on one shared H100.", "r²SCAN relaxation and single point, in our DFT code, 5 runs (167 to 168 atoms): 224 to 381 s each on 8 vCPUs (AMD EPYC).", "single points in HSE06, DD-PBE0, HISS, with the search for lower states, in our DFT code, 4 runs (167 to 168 atoms): 40 to 163 s each on one H200.", "HSE06 relaxation and single point, in our DFT code, 4 runs (167 to 168 atoms): 24 to 59 s each on one H200.", "rough r²SCAN relaxations of a search, in our DFT code, 3 runs (167 atoms): 351 to 438 s each on 4 vCPUs (AMD EPYC).", "the molecule O₂ in each method, in our DFT code (2 atoms): 46 s on one H200.", "r²SCAN force constants by finite differences, in our DFT code (168 atoms): 287 s on 8 vCPUs (Intel Xeon).", "r²SCAN relaxation and single point, in our DFT code (168 atoms): 13 s on one H200.", "single points in r²SCAN, HSE06, DD-PBE0, HISS, with the search for lower states, in our DFT code (168 atoms): 127 s on one H200.", "single points in HSE06, with the search for lower states, in our DFT code (168 atoms): 43 s on one H200."]}